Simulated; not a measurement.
{"formula": "Ba4ScNb3O12", "space_group": "Im-3m", "property": "electric field gradients and quadrupole couplings", "method": {"name": "r²SCAN", "program": "dft", "known_error": "In our tests on 74 crystals, none a known magnet or with a U, 83 quadrupole couplings lay typically 10% from the measured ones, but small ones can be far off, and in four salts with nearly degenerate d orbitals Fe's Mössbauer splittings were mostly 1.6 to 3 times too large."}, "notes": ["The gradients are for atoms at rest. Vzz is the tensor's principal value of largest size. A coupling is the size of eQVzz/h, for the isotope's tabulated quadrupole moment Q (Stone, IAEA, INDC(NDS)-0833, 2021). A site's number counts its element's sites in the structure's order.", "The remaining notes are on the crystal's structure and ground state.", "Without a U, r²SCAN can turn an insulating oxide or halide with moments into a metal.", "r²SCAN can give a metal moments that are too large, or that the real one lacks, and can choose the wrong order."], "caution": "Some of these results are doubtful; see the notes after them.", "values": {"sites": {"Ba": {"Vzz_1e21_V_per_m2": -0.94, "asymmetry": 0.0, "isotope": "137Ba", "quadrupole_coupling_size_MHz": 5.35, "highest_NQR_line_MHz": 2.67}, "Sc": {"Vzz_1e21_V_per_m2": 0.0}, "Nb": {"Vzz_1e21_V_per_m2": -8.01, "asymmetry": 0.0, "Vzz_axis": "along ⟨100⟩ (towards a neighbouring O)", "isotope": "93Nb", "quadrupole_coupling_size_MHz": 62.0, "highest_NQR_line_MHz": 10.3}, "O1": {"Vzz_1e21_V_per_m2": 1.54, "asymmetry": 0.0, "isotope": "17O", "quadrupole_coupling_size_MHz": 0.955, "highest_NQR_line_MHz": 0.286}, "O2": {"Vzz_1e21_V_per_m2": -0.69, "asymmetry": 0.0, "isotope": "17O", "quadrupole_coupling_size_MHz": 0.425, "highest_NQR_line_MHz": 0.128}}}, "structure": {"cell": {"a": 8.22}, "sites": [["Ba", "8c", 0.25, 0.25, 0.25], ["Sc", "2a", 0, 0, 0], ["Nb", "6b", 0, 0.5, 0.5], ["O", "12d", 0.25, 0, 0.5], ["O", "12e", 0.2571, 0, 0]], "relaxed_in": "r²SCAN", "starting_structure": "a calculated one from the Alexandria database"}, "ground_state": {"method": "r²SCAN", "program": "dft", "energy_above_hull_meV_per_atom": 12, "magnetic_order": "ferromagnetic", "kind_of_order_is_decided_in_this_method": false}, "notes_on_the_results": {"notes": ["The run for the nuclei lost most of the crystal's weak moments, so its values aren't those of the magnetic state.", "Among the atoms of Nb, Vzz lies along 3 different directions.", "By Löwdin's projections, Nb's d orbitals hold 3.25 electrons, and dxy + dx²−y² − (dxz + dyz)/2 − dz² is +0.01, with z along the axis of Vzz. These counts move charge from anions to cations, so they compare only between sites with like neighbours, and to about 0.03 electron. A positive imbalance makes Vzz more positive, but uneven p orbitals, which aren't counted, often outweigh it.", "At Ba, O1 and O2, a coarser mesh of k-points may change the gradient by up to a quarter, or by 0.04 × 10²¹ V/m² where it is small.", "The remaining notes are on the crystal's structure and ground state.", "The magnetic order is undecided, since the lowest states are too close to rank with confidence.", "The ground state's Fermi level lies about 0.7 eV above a gap of about 2.8 eV, with 2 electrons between them for every 20 atoms."]}, "run_times": {"this_property": ["r²SCAN single point with electric field gradients, 2 runs (20 atoms, spin-polarised): 22 s (7×7×7 k-mesh) and 31 s (9×9×9 k-mesh) on 16 vCPUs (AMD EPYC).", "r²SCAN single point (20 atoms, 7×7×7 k-mesh, spin-polarised): 23 s on 16 vCPUs (AMD EPYC).", "Together these used 20 vCPU-minutes."]}}